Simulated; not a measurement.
{"formula": "ZrSe2", "space_group": "P-3m1", "property": "each d shell's own U and V, and the gap and moments with them", "method": {"name": "linear response for U and V, starting from the crystal as relaxed in r²SCAN+rVV10", "program": "dft", "settings": {"element": "Zr"}, "run_in": "PBEsol+U+V", "as_run": ["The DFT code calculated U and V by linear response in PBEsol, without spin and with no atom moved, and repeated that until they were self-consistent."], "by_quantity": ["band gap: PBEsol with its own U and V"], "in_general": "U, the repulsion within a d shell, and V, that with the ligands' p shells, come from their occupations' response to shifted levels, self-consistently in PBEsol, on the ground state's structure and magnetic order. A U belongs to its functional and orbitals, here the 2+ ions'. Gaps missed measured ones by 0.7 eV on average. A 3d oxide's valence top can be falsely O p, as in LiCoO₂. The DFT code calculates the states, their responses and each U and V. Our own scripts take means, gaps and orbitals' shares from its outputs, and the middle of any V that it gives only as a range.", "caveats": ["U and V are calculated, but the orbitals on which they act were chosen here partly for giving gaps nearer to some measured ones, perhaps including this crystal's."]}, "notes": ["The DFT code calculated U and V by linear response in PBEsol, without spin and with no atom moved, and repeated that until they were self-consistent."], "structure": {"cell": {"a": 3.788, "c": 6.183}, "sites": [["Zr", "1a", 0, 0, 0], ["Se", "2d", "1/3", "2/3", 0.2537]], "relaxed_in": "r²SCAN+rVV10", "starting_structure": "a calculated one from the Materials Project"}, "values": {"mean_U_by_linear_response_in_eV": 3.16, "mean_V_to_the_ligands_by_linear_response_in_eV": 0.44, "band_gap_by_PBEsol+U+V_in_eV": 0.9, "largest_moment_of_an_atom_by_PBEsol+U+V_in_μB": 0, "d_share_of_the_valence-band_top_by_PBEsol+U+V_in_%": 0}, "notes_on_the_results": {"notes": ["U: Zr 3.16 eV. V: Zr–Se 0.44 eV at 2.69 Å.", "Raising the d levels of one Zr atom drives electrons out of its shell at 0.517 per eV with the potential held, and at 0.206 once the other electrons have responded. U is roughly the difference of those two rates' reciprocals.", "Occupations of the natural d orbitals, out of 1: Zr, 2.24 electrons, 0.35 × 2, 0.14 × 3 of each spin.", "Band gap: U and V give 0.90 eV, the same U alone gives 0.79 eV, and plain PBEsol gives 0.20 eV.", "Within 0.3 eV of the k-mesh's band edges, the valence band is 98% Se p, and the conduction band 81% Zr d and 10% Se p. Here d is counted on the 2+ ions' orbitals."]}, "run_times": {"this_calculation": ["PBEsol+U+V self-consistent Hubbard parameters by DFPT with ground states and bands (3 atoms, 24 k-points, 36-point q-mesh): 69 s on 4 vCPUs (Intel Xeon)."]}}